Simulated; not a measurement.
{"formula": "Li8As2Se", "space_group": "Immm", "property": "orbital make-up of the electronic states", "method": {"name": "r²SCAN, with Löwdin's projections of the states", "program": "our DFT code", "known_error": "In our tests on 61 crystals, our DFT code and VASP agreed within 0.05 eV on a centre and 1 point on a share nine times in ten, but another choice of orbitals often changes a share by 10 to 60% of itself, and typically moves a centre by 0.1 eV, or by 0.3 for an early metal's d and 0.7 for a metal's p."}, "notes": ["Our DFT code projects the states on free atoms' orbitals, made orthogonal by Löwdin's method, and our own script averages over energy, so counts and shares are approximate.", "A shell's centre is the mean energy of the middle 80% of its filled states, over all its element's atoms, and its marks are the means around their 10% and 90% points. Its count includes its share of the bonds, so a formally empty shell has one too.", "Energies are from the valence-band top, and states are counted down to −17 eV. A shell may have gaps between its marks, so its centre is a mean and needn't be a level. Weight in a distant band can pull a mark far out, and the centre too.", "The shares of the highest filled and the lowest empty state are means over any states that are degenerate with them. Those within 0.3 eV can differ, since a flatter band nearby can outweigh that state.", "These states are calculated without spin–orbit coupling, which would split Se 4p.", "The remaining notes are on the crystal's structure and ground state.", "The gap in r²SCAN is typically 20 to 30% too narrow, by our tests."], "caution": "Some of these results are doubtful; see the notes after them.", "structure": {"cell": {"a": 4.317, "b": 6.021, "c": 13.064}, "sites": [["Li", "4g", 0, 0.278, 0], ["Li", "4i", 0, 0, 0.1871], ["Li", "8l", 0, 0.2357, 0.3463], ["As", "4j", 0.5, 0, 0.324], ["Se", "2b", 0, 0.5, 0.5]], "relaxed_in": "r²SCAN", "starting_structure": "a calculated one from the Alexandria database"}, "values": {"filled_shells": {"As 4s": {"electrons_per_atom": 1.7, "centre_eV": -9.75, "lower_mark_eV": -10.0, "upper_mark_eV": -8.6}, "As 4p": {"electrons_per_atom": 5.0, "centre_eV": -1.61, "lower_mark_eV": -2.9, "upper_mark_eV": -0.6}, "Se 4p": {"electrons_per_atom": 5.3, "centre_eV": -3.28, "lower_mark_eV": -4.0, "upper_mark_eV": -1.8}}, "shares_within_0.3_eV_of_the_valence_band_top_percent": {"As 4p": 90, "Se 4p": 5, "the rest": 5}, "shares_within_0.3_eV_of_the_conduction_band_bottom_percent": {"As 4p": 2, "As 4s": 2, "Se 4p": 1, "the rest": 95}, "shares_of_the_highest_filled_state_percent": {"As 4p": 97, "the rest": 3}, "shares_of_the_lowest_empty_state_percent": {"As 4s": 2, "As 4p": 1, "the rest": 97}}, "ground_state": {"method": "r²SCAN", "program": "our DFT code", "energy_above_hull_meV_per_atom": 38, "magnetic_order": "none"}, "notes_on_the_results": {"notes": ["The rest of the states lies in shells that aren't named, such as most elements' outer s, or in no orbital, as between the atoms. At the conduction-band bottom it is so large that the named shells are a poor description. Most metals' empty p shells aren't projected on, so their neighbours' counts and shares take in part of that weight."]}, "run_times": {"this_property": ["Our DFT code, r²SCAN single point with density of states (11 atoms, 6×6×6 k-mesh, 14×14×14 k-mesh for the density of states): 31 s on 16 vCPUs (Intel Xeon)."]}}